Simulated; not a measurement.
{"formula": "W5MnIr6", "space_group": "Immm", "property": "altermagnetism and spin splitting", "method": {"name": "r²SCAN", "program": "dft", "known_error": "Its classing of a given order agreed with a second analysis for all 137 antiferromagnets in our tests, so it is as sure as the calculated order and structure."}, "notes": ["The values leave out spin–orbit coupling.", "The remaining notes are on the crystal's structure and ground state.", "r²SCAN can give a metal moments that are too large, or that the real one lacks, and can choose the wrong order."], "structure": {"cell": {"a": 3.915, "b": 7.711, "c": 11.713}, "sites": [["W", "2a", 0, 0, 0], ["W", "4i", 0, 0, 0.3301], ["W", "4j", 0.5, 0, 0.1674], ["Mn", "2d", 0.5, 0, 0.5], ["Ir", "4h", 0, 0.2492, 0.5], ["Ir", "8l", 0, 0.2501, 0.1671]], "relaxed_in": "r²SCAN", "starting_structure": "a calculated one from the Alexandria database"}, "values": {"is_altermagnet": false, "largest_spin_moment_within_a_sphere_μB": 3.41}, "ground_state": {"method": "r²SCAN", "program": "dft", "energy_above_hull_meV_per_atom": 49, "magnetic_order": "antiferromagnetic"}, "notes_on_the_results": {"notes": ["In the calculated order, spins are parallel out to 3.91 Å, and opposed in all of the Mn–Mn pairs at 7.28 Å and in none at 7.71 Å. The real crystal's pattern can be another.", "It isn't an altermagnet, since a translation takes one spin's atoms to the other's, which makes the two spins' bands the same at every k-point. None of the orders that were searched is one."]}}